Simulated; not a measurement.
{"formula": "RbKMnCl6", "space_group": "P312", "property": "relaxed structure and formation energy", "method": {"name": "r²SCAN+U+rVV10 (U = 1.7 eV on Mn)", "program": "dft", "known_error": "On oxides and halides with a U in our tests, it missed measured formation enthalpies by 0.03 eV per atom and volumes by 2% on average. Its competing phases and elements may have used any of our builds. Put on one zero, their energies agreed within 0.13 meV per atom in nine of ten, but about one magnetic run in fifty ended in another state."}, "notes": ["A learned potential took the relaxation's first steps, and DFT finished it. No distortion of lower symmetry was looked for, except any that an order of spins or orbitals brings, so the crystal may be unstable against one.", "The hull is built from a list of measured and predicted phases of these elements, in the same method. Most of those were relaxed by a learned potential and then loosely by DFT, which in a few left the potential's cell as it was.", "The energies of the metals with a U, and of O₂, F₂ and Cl₂, each have a shift that is fitted to measured formation enthalpies.", "The formation energy is relative to bcc Rb, bcc K, Mn's fitted energy and Cl₂'s fitted energy.", "Our list of phases has no other structure of this formula, so none was compared.", "In our tests on five chlorides and bromides, the gap in r²SCAN with a U was up to 1.5 eV too narrow.", "r²SCAN+U+rVV10 can choose the wrong magnetic order, or give one to a crystal that really has none."], "caution": "Some of these results are doubtful; see the notes after them.", "values": {"formation_energy_eV_per_atom": -1.527, "energy_above_hull_meV_per_atom": 128, "band_gap_eV": 1.38, "gap_is_direct": false, "least_direct_gap_eV": 1.42, "density_g_per_cm3": 2.3, "volume_Å3_per_atom": 31.46, "magnetic_order": "ferromagnetic", "kind_of_order_is_decided_in_this_method": false, "net_moment_μB_per_formula_unit": 3.0, "dimensions_of_bonding": 3, "is_polar": false, "nearest_neighbours_Å": {"Mn–Cl": 2.29, "K–Cl": 3.05, "Rb–Cl": 3.26}, "neighbours": {"Rb": "6 Cl at 3.26 Å [RbCl₆ octahedron, angles 75 to 100°]", "K": "6 Cl at 3.05 Å", "Mn": "6 Cl at 2.29 Å [MnCl₆ octahedron]", "Cl": "1 Mn at 2.29 Å, 1 K at 3.05 Å and 1 Rb at 3.26 Å"}, "lowest_mixture_of_other_formulas": [{"formula": "K2MnCl6", "space_group": "Fm-3m", "share_of_atoms": 0.5, "formation_energy_eV_per_atom": -1.639, "structure_is_from": "the Materials Project"}, {"formula": "Rb2MnCl6", "space_group": "Fm-3m", "share_of_atoms": 0.5, "formation_energy_eV_per_atom": -1.671, "structure_is_from": "the Materials Project"}], "energy_above_that_mixture_meV_per_atom": 128}, "structure": {"cell": {"a": 7.269, "c": 6.187}, "sites": [["Rb", "1a", 0, 0, 0], ["K", "1d", "1/3", "2/3", 0.5], ["Mn", "1f", "2/3", "1/3", 0.5], ["Cl", "6l", 0.4107, 0.0766, 0.7161]], "relaxed_in": "r²SCAN+U+rVV10 (U = 1.7 eV on Mn)", "before_relaxation": {"source": "a calculated one from the Alexandria database", "space_group": "P312", "cell": {"a": 7.365, "c": 6.575}, "sites": [["Rb", "1a", 0, 0, 0], ["K", "1d", "1/3", "2/3", 0.5], ["Mn", "1f", "2/3", "1/3", 0.5], ["Cl", "6l", 0.413, 0.0803, 0.7035]]}}, "notes_on_the_results": {"notes": ["The lowest orders that were compared lie within 1 meV per magnetic atom of each other, so in this method the crystal would order only below about 10 K, if at all, unless other pairs of spins couple more strongly.", "The magnetic order is undecided, since the lowest states are too close to rank with confidence.", "The gap depends on the order: in r²SCAN+U+rVV10 and on the same k-points, another state, with opposed spins and no net moment, has a gap that is 0.06 eV wider.", "Occupations of the d shells' natural orbitals, out of 1 for each spin, with U = 1.7 eV on Mn: Mn, majority 1.00 × 3, 0.63 × 2 and minority 0.32 × 2, 0.10, 0.09 × 2.", "The band gap runs from the top of the valence bands at a point near k = (0.51, −0.02, 0.25) in the minority spin to the bottom of the conduction bands at L in the other. At their nearest, the two edges' k-points lie 0.25 Å⁻¹ apart. The least direct gap within one spin lies at a point near k = (0.57, −0.19, 0.34). Here k is in the reciprocal axes of the conventional cell."]}, "run_times": {"relaxation_and_ground_state": ["The learned potential PET-OMat, first guess at the structure, which DFT may not use (9 atoms): 9 s on 4 vCPUs (Intel Xeon).", "r²SCAN+U+rVV10 single point, 6 runs (spin-polarised): from 13 s (9 atoms, 24 k-points, light settings) to 28 s (9 atoms, 150 k-points) on 4 vCPUs (Intel Xeon), summing to 2.1 min.", "r²SCAN+U+rVV10 single point (18 atoms, 75 k-points, spin-polarised): 20 s on 16 vCPUs (Intel Xeon).", "r²SCAN+U+rVV10 relaxation (9 atoms, 4×4×4 k-mesh, spin-polarised, 6 steps): 16 s on 16 vCPUs (Intel Xeon).", "r²SCAN+U+rVV10 single point with band energies, 3 runs (9 atoms, 150 k-points, spin-polarised): from 17 s (bands at 42 k-points) to 22 s (bands at 51 k-points) on 16 vCPUs (Intel Xeon), summing to 58 s.", "Together these used 34 vCPU-minutes."]}}